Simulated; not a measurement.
{"formula": "Nd4InSbS9", "space_group": "P4_32_12", "property": "a calculation that gave no result", "of": "the band gap in LAK, TASK, mTASK or HLE17, semilocal stand-ins for a hybrid", "method": {"name": "a meta-GGA made for gaps, starting from the crystal as relaxed in r²SCAN", "program": "VASP 6.6.1", "settings": {"functional": "HLE17"}, "in_general": "Each meta-GGA is self-consistent on the ground state's structure and magnetic order, without spin–orbit coupling. Against measured gaps, our mean signed errors for s–p semiconductors and for insulators over 4.5 eV were: TASK +0.1 and −0.5 eV, mTASK +0.4 and +0.5, LAK −0.2 and −2.4, HLE17 −0.3 and −1.7, and r²SCAN −0.6 and −2.5. All were low for oxides with empty d shells, and TASK averaged −0.7 in oxides and fluorides. VASP gives the levels, and our own scripts find the band edges. Any check in GPAW calls Libxc through a wrapper of our own for LAK and HLE17, and makes some of its PAW files afresh.", "caveats": ["Our PAW files hold the 4f electrons of Nd in the core, as those of a trivalent ion, so its 4f moments and levels are left out unless a method treats that shell by name."]}, "notes": ["Its times may leave out other runs that it had begun."], "structure": {"cell": {"a": 10.209, "c": 28.038}, "sites": [["Nd", "8b", -0.0006, 0.2346, 0.3007], ["Nd", "8b", 0.0099, 0.3482, 0.4476], ["Nd", "8b", 0.057, 0.7262, 0.5934], ["Nd", "8b", 0.0599, 0.2748, 0.5892], ["In", "8b", 0.0118, 0.7951, 0.4537], ["Sb", "8b", 0.0093, 0.1368, 0.8065], ["S", "4a", 0.1949, 0.1949, 0], ["S", "4a", 0.8189, 0.8189, 0], ["S", "8b", -0.0017, 0.4968, 0.7821], ["S", "8b", 0.0048, 0.6013, 0.4016], ["S", "8b", 0.0042, 0.9854, 0.398], ["S", "8b", 0.0133, 0.1729, 0.7119], ["S", "8b", 0.0213, 0.812, 0.7], ["S", "8b", 0.1755, 0.7015, 0.8737], ["S", "8b", 0.1881, 0.2984, 0.3721], ["S", "8b", 0.1974, 0.7987, 0.9928]], "relaxed_in": "r²SCAN", "starting_structure": "a measured one from the Crystallography Open Database"}, "notes_on_the_results": {"notes": ["It was stopped before it finished."]}, "run_times": {"this_calculation": ["VASP, HLE17 ground state and band-edge search, unfinished (120 atoms, 9 k-points): 20 h on 60 vCPUs (AMD EPYC)."]}}